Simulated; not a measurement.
{"formula": "Sr2Pd3Sn4", "space_group": "Fmmm", "property": "Mössbauer parameters", "of": {"nucleus": "119Sn"}, "method": {"name": "r²SCAN", "program": "dft", "known_error": "In our tests its isomer shifts missed 27 measured ones by 0.12 mm/s on average, and its splittings were typically a quarter off, and too large for tin(II)."}, "notes": ["The parameters are for atoms at rest. Velocities are for the γ ray of 23.87 keV. The splitting has the sign of eQVzz, for the excited level's tabulated quadrupole moment Q of −132 mb (Stone, IAEA, INDC(NDS)-0833, 2021).", "The isomer shift is against CaSnO₃ or SnO₂, from the density at the nucleus by a straight line that is fitted to the measured shifts of 27 sites. How well it ranks similar crystals hasn't been tested.", "Spin–orbit coupling is left out, which can move the gradients at and beside Sn. In our tests it moved some heavy elements' by next to nothing, and Bi's in Bi₂Se₃ by over half."], "structure": {"cell": {"a": 5.975, "b": 10.656, "c": 13.658}, "sites": [["Sr", "8i", 0, 0, 0.368], ["Pd", "4a", 0, 0, 0], ["Pd", "8e", 0.25, 0.25, 0], ["Sn", "16m", 0, 0.1714, 0.1529]], "relaxed_in": "r²SCAN", "starting_structure": "a calculated one from the Alexandria database"}, "values": {"sites": {"Sn": {"isomer_shift_mm_per_s": 2.17, "quadrupole_splitting_mm_per_s": 1.32, "Vzz_1e21_V_per_m2": -15.8, "asymmetry": 0.22, "Vzz_axis": "at 34° to its shortest bond (to Pd)"}}}, "ground_state": {"method": "r²SCAN", "program": "dft", "energy_above_hull_meV_per_atom": 125, "magnetic_order": "none"}, "notes_on_the_results": {"notes": ["By Löwdin's projections, Sn's valence shell holds 1.43 s and 2.67 p electrons, of which the p orbital along the axis of Vzz holds 1.01 electrons, and the two across it 0.83 each on average. These counts move charge from anions to cations, so they compare only between sites with like neighbours, and to about 0.03 electron. In our tests an imbalance of under 0.2 electron followed the gradient poorly. In a few test crystals an s electron was worth about +3.6 mm/s of shift, and a p electron −0.4."]}, "run_times": {"this_property": ["r²SCAN single point with electric field gradients, 2 runs (9 atoms): 12 s (864 k-points) and 23 s (1,920 k-points) on 16 vCPUs (AMD EPYC).", "r²SCAN single point (9 atoms, 480 k-points): 54 s on 4 vCPUs (Intel Xeon).", "Together these used 13 vCPU-minutes."]}}